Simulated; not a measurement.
{"material": "amorphous GaScO₃ on monolayer WSe₂", "family": "amorphous insulators on monolayer channels", "design": {"channel": "WSe2", "host": "Ga", "guest": "Sc", "share": 0.5, "nitrogen": 0}, "what": "one periodic stack of amorphous GaScO₃ and monolayer WSe₂, with two interfaces", "formula": "Ga27Sc27W12H8O85Se24", "method": "A stack is periodic, with one perfect trigonal prismatic sheet of 12 formula units between the two faces of a film of the insulator. The film was melted and quenched alone by the learned potential PET-MAD, with every mass set to 25 u, and four hydrogens on each face, which extra anions balance (two H₂O in an oxide). Restraints kept it within 21 Å, the anions apart, and each hydrogen on an anion near its face. That potential, with D3's dispersion, laid the sheet on the film and set the stack's height. Then r²SCAN+rVV10 relaxed its atoms for up to about eight steps at Γ, and r²SCAN at one other k-point lined up the sheet and the film's middle by the potentials at their atoms. The insulator's edges are medians over 6 cells of the glass alone, which PET-MAD quenched and r²SCAN relaxed. They are from PBE0 with 1/ε∞ of exact exchange, in one snapshot of PET-MAD's zero-point and 300 K vibrations. The sheet is cut from the 2H crystal, as r²SCAN+rVV10 relaxes that. Its edges are the free sheet's in HSE06, each moved as spin–orbit coupling moves r²SCAN's. The code is our DFT code, but for the crystal, the spin–orbit shifts and the glass's ε∞, which are VASP's.", "check_against_measurements": {"summary": "This method failed its check, against 20 barriers for holes by photoemission on MoS₂ and WS₂ of one or more layers. A change of insulator was 1.31 eV off (root mean square), where 0.5 was allowed and predicting no change gives 1.28. The values were 1.0 eV off, and the worst, one each of TiO₂ and ZnO, 2.5 eV. Three changes of channel on silica were 0.95 eV off, against 0.57. Six conduction edges by internal photoemission were from 0.4 eV too low to 1.4 eV too high. These figures are from before hydrogen was tethered to the anions in the melt. The channel's gap, which the barrier for electrons subtracts, is unchecked, as are the density, the permittivity and the bonds.", "properties": {}}, "caveats": ["The barriers rest on the dipoles of the film's faces, which the potential and the assumed amount of hydrogen set, and the standard errors leave that out. The potential feels no long-range field, and nothing keeps a film unpolarised. So a stack's barriers are for the film's middle, between faces whose own can differ by 2 eV. An insulator that is grown on a sheet may meet it quite differently, and its screening of the sheet's gap isn't included.", "A stack has a gap if r²SCAN gives it over 0.3 eV at its one k-point. The others are averaged in, and the mean is unsound if they are the majority.", "By our own rule, a cell is partly crystallised if its cations' strongest Bragg peak is over half a perfect crystal's. Glassy ones have 0.15 to 0.4 of it, and some lie between.", "The hybrid's gaps of these glasses can miss those of real films by about 2 eV either way. Silica's is 9.9 eV against a measured 8.9 (Afanas'ev and Stesmans, 2000).", "The quick quench leaves defects in some films, such as molecules of water, or silicon with under four anions."], "this_stack": {"electron_barrier_ev": 1.01, "hole_barrier_ev": 2.654, "r2scan_gap_at_one_k_point_ev": 2.283}, "mean_of_all_stacks": {"electron_barrier_ev": 1.047, "hole_barrier_ev": 2.621, "percent_with_a_gap": 100.0}, "partly_crystallised": false, "strongest_bragg_peak_of_the_cations": 0.167, "closest_pair_across_without_hydrogen": {"atoms": "Se–O", "angstrom": 2.95}, "hydrogens_on_no_anion": 0, "oxygens_with_two_or_more_hydrogens": 0, "quench_ps": 15.6, "structure_from_learned_potential": {"lattice_angstrom": [[11.424, 0.0, 0.0], [-5.712, 9.894, 0.0], [0.0, 0.0, 23.504]], "sites_fractional": [["W", 0.1811, 0.6815, 0.0746], ["Se", 0.8475, 0.3463, 0.0032], ["Se", 0.8456, 0.3456, 0.1454], ["W", 0.3486, 0.0134, 0.0733], ["Se", 0.0136, 0.679, 0.0035], ["Se", 0.0125, 0.6791, 0.1445], ["W", 0.1813, 0.1795, 0.0743], ["Se", 0.8465, 0.846, 0.0032], ["Se", 0.8466, 0.8453, 0.1449], ["W", 0.3479, 0.5126, 0.0749], ["Se", 0.0145, 0.1804, 0.0045], ["Se", 0.014, 0.1789, 0.1449], ["W", 0.5152, 0.8459, 0.0728], ["Se", 0.1792, 0.5141, 0.0059], ["Se", 0.1806, 0.514, 0.1455], ["W", 0.5141, 0.3459, 0.0744], ["Se", 0.1803, 0.0127, 0.0031], ["Se", 0.1808, 0.0116, 0.144], ["W", 0.6798, 0.679, 0.074], ["Se", 0.3478, 0.346, 0.0042], ["Se", 0.3472, 0.3454, 0.1453], ["W", 0.8466, 0.0122, 0.0743], ["Se", 0.513, 0.6774, 0.0028], ["Se", 0.5142, 0.6801, 0.145], ["W", 0.6803, 0.18, 0.0739], ["Se", 0.3473, 0.8458, 0.0025], ["Se", 0.3512, 0.8477, 0.143], ["W", 0.8458, 0.5117, 0.0741], ["Se", 0.5146, 0.1807, 0.0028], ["Se", 0.5134, 0.1788, 0.1448], ["W", 0.0127, 0.8457, 0.0737], ["Se", 0.6803, 0.5126, 0.0033], ["Se", 0.6799, 0.5127, 0.1452], ["W", 0.0123, 0.3459, 0.0751], ["Se", 0.6821, 0.0139, 0.0027], ["Se", 0.6794, 0.0125, 0.1445], ["Sc", 0.3779, 0.5084, 0.4348], ["Sc", 0.4574, 0.9599, 0.8037], ["Sc", 0.9111, 0.3688, 0.6327], ["O", 0.1678, 0.1454, 0.3692], ["O", 0.69, 0.6881, 0.3088], ["Sc", 0.1786, 0.3501, 0.7285], ["Sc", 0.1253, 0.5625, 0.4872], ["O", 0.2164, 0.4991, 0.7933], ["O", 0.9252, 0.3886, 0.4647], ["Ga", 0.8607, 0.7755, 0.4869], ["Ga", 0.5291, 0.5292, 0.3257], ["O", 0.3245, 0.9148, 0.4454], ["O", 0.3439, 0.3198, 0.4576], ["O", 0.3405, 0.4193, 0.3429], ["Sc", 0.2303, 0.1101, 0.787], ["Sc", 0.5259, 0.3422, 0.45], ["O", 0.0428, 0.0691, 0.7369], ["O", 0.846, 0.7737, 0.6912], ["O", 0.0962, 0.2829, 0.2959], ["O", 0.4604, 0.2048, 0.3772], ["O", 0.6526, 0.204, 0.2762], ["O", 0.4861, 0.805, 0.8015], ["O", 0.4761, 0.6625, 0.3754], ["O", 0.049, 0.2926, 0.662], ["Sc", 0.0556, 0.3137, 0.847], ["Ga", 0.6111, 0.1664, 0.6993], ["Sc", 0.5148, 0.0652, 0.4182], ["O", 0.2795, 0.5279, 0.6839], ["Sc", 0.9114, 0.9559, 0.804], ["O", 0.9125, 0.4481, 0.7123], ["Ga", 0.137, 0.8341, 0.432], ["O", 0.0897, 0.8754, 0.6016], ["O", 0.23, 0.6241, 0.3371], ["O", 0.094, 0.5166, 0.584], ["Ga", 0.8744, 0.3481, 0.7774], ["O", 0.4859, 0.9845, 0.5694], ["Sc", 0.6733, 0.7623, 0.3909], ["O", 0.2368, 0.4188, 0.8956], ["Sc", 0.7549, 0.5292, 0.5613], ["Ga", 0.3558, 0.4665, 0.8296], ["O", 0.9901, 0.4297, 0.342], ["O", 0.3235, 0.0726, 0.5376], ["O", 0.5792, 0.2049, 0.478], ["Ga", 0.9965, 0.097, 0.3292], ["O", 0.4714, 0.5772, 0.7646], ["O", 0.1665, 0.4029, 0.4271], ["O", 0.4059, 0.1187, 0.8112], ["Ga", 0.0718, 0.7747, 0.7895], ["Sc", 0.0986, 0.7064, 0.6127], ["O", 0.4106, 0.7055, 0.5809], ["O", 0.6523, 0.4019, 0.8633], ["O", 0.354, 0.3296, 0.7005], ["O", 0.7525, 0.092, 0.4943], ["O", 0.052, 0.8891, 0.4822], ["Sc", 0.8405, 0.0201, 0.5484], ["O", 0.8079, 0.5832, 0.4794], ["O", 0.7612, 0.1772, 0.6667], ["O", 0.1832, 0.7457, 0.5339], ["Ga", 0.6068, 0.2995, 0.3206], ["Ga", 0.2754, 0.8868, 0.7072], ["Ga", 0.2646, 0.5571, 0.6093], ["O", 0.8541, 0.0934, 0.2713], ["O", 0.581, 0.086, 0.8699], ["O", 0.9301, 0.2339, 0.5673], ["Ga", 0.8212, 0.2652, 0.5171], ["O", 0.7998, 0.7304, 0.5627], ["O", 0.548, 0.384, 0.542], ["Sc", 0.7002, 0.5678, 0.8196], ["O", 0.718, 0.1533, 0.3831], ["O", 0.5169, 0.5295, 0.8696], ["O", 0.9032, 0.6228, 0.3255], ["O", 0.0569, 0.1097, 0.5213], ["O", 0.5962, 0.5199, 0.4009], ["Sc", 0.862, 0.602, 0.7082], ["O", 0.9027, 0.9994, 0.6308], ["O", 0.746, 0.7685, 0.8141], ["Ga", 0.3308, 0.9136, 0.5262], ["O", 0.2401, 0.2858, 0.806], ["O", 0.9219, 0.3676, 0.8519], ["O", 0.0726, 0.7738, 0.7062], ["Sc", 0.0307, 0.9375, 0.6716], ["O", 0.6808, 0.2381, 0.7703], ["Ga", 0.5815, 0.2393, 0.8351], ["Ga", 0.632, 0.8016, 0.7673], ["O", 0.7137, 0.9283, 0.3546], ["O", 0.4535, 0.9498, 0.3358], ["Sc", 0.1103, 0.249, 0.5901], ["O", 0.8966, 0.5683, 0.6221], ["O", 0.2526, 0.0354, 0.7082], ["O", 0.3236, 0.6533, 0.4642], ["O", 0.6637, 0.503, 0.737], ["Ga", 0.8557, 0.3345, 0.3923], ["O", 0.5195, 0.6035, 0.5001], ["Sc", 0.3806, 0.7662, 0.3907], ["O", 0.8563, 0.7617, 0.4], ["Ga", 0.335, 0.2436, 0.3347], ["Sc", 0.5345, 0.1911, 0.5614], ["O", 0.2855, 0.09, 0.2822], ["O", 0.728, 0.3908, 0.3822], ["O", 0.9808, 0.2608, 0.7658], ["O", 0.5078, 0.3716, 0.2908], ["O", 0.659, 0.8831, 0.581], ["O", 0.9805, 0.945, 0.2917], ["O", 0.903, 0.6313, 0.7966], ["O", 0.5135, 0.2149, 0.6492], ["O", 0.4789, 0.9848, 0.7146], ["O", 0.7596, 0.8691, 0.4736], ["Ga", 0.8837, 0.7744, 0.3167], ["O", 0.75, 0.3304, 0.5708], ["Ga", 0.4698, 0.4884, 0.562], ["Ga", 0.7924, 0.5719, 0.399], ["O", 0.2237, 0.8145, 0.2474], ["O", 0.1528, 0.836, 0.3538], ["Sc", 0.4999, 0.8657, 0.6339], ["O", 0.2555, 0.8102, 0.7831], ["O", 0.084, 0.9295, 0.8186], ["O", 0.2864, 0.42, 0.5721], ["O", 0.5773, 0.7833, 0.6899], ["O", 0.7731, 0.9838, 0.761], ["Sc", 0.8888, 0.1123, 0.7004], ["O", 0.5468, 0.9017, 0.4404], ["Ga", 0.142, 0.012, 0.5482], ["Sc", 0.7213, 0.7749, 0.6332], ["O", 0.966, 0.1023, 0.8667], ["O", 0.287, 0.7668, 0.6596], ["Sc", 0.1343, 0.2116, 0.4426], ["Ga", 0.1647, 0.4351, 0.3465], ["Ga", 0.0671, 0.6288, 0.3452], ["Sc", 0.6683, 0.0538, 0.3044], ["O", 0.1909, 0.1364, 0.6174], ["Sc", 0.3363, 0.6605, 0.7479], ["Ga", 0.513, 0.4961, 0.7039], ["O", 0.5738, 0.5585, 0.6291], ["Ga", 0.763, 0.0275, 0.4233], ["Ga", 0.3414, 0.1865, 0.661], ["O", 0.9462, 0.1267, 0.4019], ["Sc", 0.5336, 0.7846, 0.5115], ["O", 0.0651, 0.6467, 0.4274], ["Ga", 0.2968, 0.9359, 0.3053], ["H", 0.1579, 0.8302, 0.2287], ["H", 0.0239, 0.2809, 0.2736], ["H", 0.8496, 0.0179, 0.2507], ["H", 0.1868, 0.0472, 0.279], ["H", 0.509, 0.4641, 0.8977], ["H", 0.2549, 0.4968, 0.9179], ["H", 0.6693, 0.102, 0.8803], ["H", 0.9792, 0.0801, 0.9048]]}, "structure_after_r2scan": {"lattice_angstrom": [[11.424, 0.0, 0.0], [-5.712, 9.894, 0.0], [0.0, 0.0, 23.504]], "sites_fractional": [["W", 0.2, 0.7526, 0.0729], ["Se", 0.8649, 0.4177, 0.0013], ["Se", 0.865, 0.4174, 0.1445], ["W", 0.3664, 0.0855, 0.0723], ["Se", 0.0322, 0.7508, 0.0017], ["Se", 0.0317, 0.7517, 0.1432], ["W", 0.1989, 0.2511, 0.073], ["Se", 0.8651, 0.9171, 0.0018], ["Se", 0.8654, 0.9172, 0.1434], ["W", 0.3659, 0.584, 0.0732], ["Se", 0.0321, 0.2516, 0.002], ["Se", 0.0318, 0.2513, 0.1439], ["W", 0.5327, 0.9175, 0.0719], ["Se", 0.199, 0.5856, 0.0027], ["Se", 0.1987, 0.5848, 0.144], ["W", 0.5332, 0.4172, 0.0738], ["Se", 0.1991, 0.0853, 0.0012], ["Se", 0.199, 0.0843, 0.1437], ["W", 0.6983, 0.7501, 0.0727], ["Se", 0.3674, 0.417, 0.0032], ["Se", 0.3657, 0.4173, 0.1447], ["W", 0.8655, 0.0844, 0.0728], ["Se", 0.5317, 0.7496, 0.0013], ["Se", 0.5325, 0.7516, 0.1439], ["W", 0.699, 0.2514, 0.073], ["Se", 0.3658, 0.9183, 0.001], ["Se", 0.3685, 0.9204, 0.1428], ["W", 0.8652, 0.5834, 0.0729], ["Se", 0.5331, 0.2519, 0.0016], ["Se", 0.5322, 0.25, 0.1446], ["W", 0.0326, 0.9184, 0.0724], ["Se", 0.6989, 0.5835, 0.0019], ["Se", 0.6995, 0.5847, 0.1445], ["W", 0.0311, 0.4179, 0.0729], ["Se", 0.7, 0.0853, 0.0017], ["Se", 0.6984, 0.0835, 0.1436], ["Sc", 0.3703, 0.4867, 0.4354], ["Sc", 0.4485, 0.9436, 0.8055], ["Sc", 0.9049, 0.3517, 0.6335], ["O", 0.1664, 0.1236, 0.3676], ["O", 0.6872, 0.6669, 0.309], ["Sc", 0.1706, 0.3348, 0.7299], ["Sc", 0.1204, 0.5496, 0.4882], ["O", 0.2105, 0.4874, 0.7911], ["O", 0.9242, 0.3708, 0.4649], ["Ga", 0.8592, 0.7586, 0.4873], ["Ga", 0.5272, 0.5078, 0.3263], ["O", 0.3201, 0.8989, 0.4455], ["O", 0.3403, 0.2989, 0.4573], ["O", 0.3397, 0.3993, 0.3431], ["Sc", 0.2241, 0.0989, 0.7877], ["Sc", 0.5233, 0.3231, 0.4501], ["O", 0.0381, 0.0569, 0.7374], ["O", 0.8409, 0.758, 0.6918], ["O", 0.0951, 0.2616, 0.2954], ["O", 0.4594, 0.1868, 0.3775], ["O", 0.6497, 0.1834, 0.2774], ["O", 0.4794, 0.7906, 0.8006], ["O", 0.4741, 0.6422, 0.3779], ["O", 0.0421, 0.2765, 0.6628], ["Sc", 0.0486, 0.2964, 0.8497], ["Ga", 0.6045, 0.1504, 0.7006], ["Sc", 0.5129, 0.0463, 0.4183], ["O", 0.2771, 0.5095, 0.6829], ["Sc", 0.9045, 0.9396, 0.8053], ["O", 0.905, 0.4304, 0.7128], ["Ga", 0.1334, 0.8188, 0.4301], ["O", 0.0857, 0.8606, 0.6023], ["O", 0.2285, 0.602, 0.3392], ["O", 0.089, 0.4999, 0.5849], ["Ga", 0.8682, 0.3325, 0.7788], ["O", 0.4788, 0.9679, 0.5698], ["Sc", 0.6713, 0.7407, 0.3911], ["O", 0.2288, 0.4233, 0.896], ["Sc", 0.7503, 0.5122, 0.5618], ["Ga", 0.347, 0.4572, 0.8305], ["O", 0.9883, 0.41, 0.3418], ["O", 0.3192, 0.0584, 0.5374], ["O", 0.5766, 0.1863, 0.4787], ["Ga", 0.9942, 0.0743, 0.3279], ["O", 0.4658, 0.5644, 0.7646], ["O", 0.1616, 0.3768, 0.4253], ["O", 0.3992, 0.1058, 0.8111], ["Ga", 0.0662, 0.7597, 0.7902], ["Sc", 0.0936, 0.6903, 0.6138], ["O", 0.4042, 0.6904, 0.581], ["O", 0.6473, 0.3877, 0.8646], ["O", 0.3472, 0.309, 0.7054], ["O", 0.7516, 0.0752, 0.4935], ["O", 0.0503, 0.8741, 0.4819], ["Sc", 0.8356, 0.0028, 0.5489], ["O", 0.807, 0.5658, 0.4806], ["O", 0.7527, 0.1589, 0.6671], ["O", 0.1781, 0.7297, 0.5349], ["Ga", 0.6071, 0.2816, 0.3215], ["Ga", 0.2699, 0.8717, 0.7084], ["Ga", 0.2603, 0.54, 0.6088], ["O", 0.8532, 0.0717, 0.2719], ["O", 0.5724, 0.0708, 0.8707], ["O", 0.9218, 0.2153, 0.5688], ["Ga", 0.8163, 0.2478, 0.5169], ["O", 0.7945, 0.7138, 0.5629], ["O", 0.5438, 0.3665, 0.5424], ["Sc", 0.6955, 0.5531, 0.8208], ["O", 0.7168, 0.1337, 0.3832], ["O", 0.5088, 0.5143, 0.8683], ["O", 0.9012, 0.6022, 0.3255], ["O", 0.0506, 0.0918, 0.5222], ["O", 0.5966, 0.5009, 0.4013], ["Sc", 0.8557, 0.5856, 0.709], ["O", 0.8966, 0.9824, 0.6316], ["O", 0.7392, 0.7527, 0.8147], ["Ga", 0.3243, 0.8985, 0.5259], ["O", 0.2294, 0.2732, 0.8097], ["O", 0.9173, 0.3537, 0.8529], ["O", 0.067, 0.7576, 0.7065], ["Sc", 0.0255, 0.9223, 0.6727], ["O", 0.6745, 0.2238, 0.7713], ["Ga", 0.5747, 0.225, 0.8361], ["Ga", 0.6248, 0.7846, 0.768], ["O", 0.7043, 0.9053, 0.3555], ["O", 0.4529, 0.9301, 0.3367], ["Sc", 0.1032, 0.2326, 0.5907], ["O", 0.892, 0.5524, 0.6227], ["O", 0.2449, 0.0185, 0.7091], ["O", 0.3161, 0.6327, 0.4643], ["O", 0.6577, 0.4883, 0.7381], ["Ga", 0.8551, 0.3143, 0.3924], ["O", 0.5129, 0.5826, 0.501], ["Sc", 0.3793, 0.7473, 0.3904], ["O", 0.8557, 0.7423, 0.4001], ["Ga", 0.334, 0.2224, 0.3335], ["Sc", 0.5299, 0.1739, 0.5622], ["O", 0.2855, 0.0665, 0.2812], ["O", 0.7276, 0.3713, 0.3832], ["O", 0.9734, 0.2447, 0.7672], ["O", 0.5071, 0.3515, 0.291], ["O", 0.653, 0.866, 0.5809], ["O", 0.9783, 0.9224, 0.2911], ["O", 0.8975, 0.6161, 0.7969], ["O", 0.5071, 0.1982, 0.6498], ["O", 0.4718, 0.9695, 0.7157], ["O", 0.7553, 0.8491, 0.4733], ["Ga", 0.8807, 0.7526, 0.3163], ["O", 0.7458, 0.3141, 0.5706], ["Ga", 0.464, 0.4687, 0.5629], ["Ga", 0.7939, 0.5527, 0.4], ["O", 0.2321, 0.7822, 0.2489], ["O", 0.1527, 0.8155, 0.3522], ["Sc", 0.495, 0.851, 0.6338], ["O", 0.2489, 0.7965, 0.7844], ["O", 0.0774, 0.9151, 0.8177], ["O", 0.2802, 0.4021, 0.5715], ["O", 0.5717, 0.7686, 0.69], ["O", 0.767, 0.9665, 0.7613], ["Sc", 0.8825, 0.0962, 0.7014], ["O", 0.5416, 0.8832, 0.4421], ["Ga", 0.1385, 0.9975, 0.5491], ["Sc", 0.7152, 0.7584, 0.6338], ["O", 0.9581, 0.0855, 0.8681], ["O", 0.2823, 0.7494, 0.6619], ["Sc", 0.1312, 0.1876, 0.4415], ["Ga", 0.1614, 0.413, 0.3457], ["Ga", 0.0663, 0.6094, 0.3449], ["Sc", 0.6668, 0.0337, 0.3044], ["O", 0.1869, 0.1227, 0.6182], ["Sc", 0.3316, 0.647, 0.7452], ["Ga", 0.5047, 0.4784, 0.7057], ["O", 0.5658, 0.54, 0.6305], ["Ga", 0.7599, 0.0064, 0.4233], ["Ga", 0.3357, 0.1704, 0.6625], ["O", 0.9427, 0.1012, 0.4009], ["Sc", 0.5282, 0.7647, 0.5117], ["O", 0.0602, 0.6306, 0.4271], ["Ga", 0.2969, 0.9126, 0.3034], ["H", 0.1628, 0.7872, 0.2273], ["H", 0.026, 0.2599, 0.2708], ["H", 0.8514, 0.0035, 0.2468], ["H", 0.1869, 0.0239, 0.2773], ["H", 0.5002, 0.4509, 0.8975], ["H", 0.2389, 0.505, 0.9128], ["H", 0.6598, 0.0851, 0.882], ["H", 0.958, 0.0565, 0.9067]]}, "definitions": "The barrier for holes is the channel's valence edge less the insulator's, and that for electrons is the insulator's conduction edge less the channel's. By our own rule, the glass's valence edge passes over one filled level for every 20 anions, which in oxides usually puts it 0.2 to 0.7 eV under the highest, and with nitrogen can put it further. Its conduction edge passes over up to as many empty levels that are spread over fewer than ten atoms.", "run_times": ["r²SCAN and HSE06 on the channel in our DFT code, 2 runs (3 to 12 atoms): 24 to 45 s each on 16 vCPUs (AMD EPYC, Intel Xeon).", "melt, quench and vibrations of the glass with PET-MAD, 6 runs (115 atoms): 1,742 to 2,979 s each on 4 vCPUs (AMD EPYC, Intel Xeon).", "r²SCAN relaxation of the glass in our DFT code, 6 runs (115 atoms): 110 to 466 s each on 16 vCPUs (AMD EPYC, Intel Xeon).", "levels of the glass in our DFT code, once with HSE06 and twice with dielectric-dependent PBE0, 6 runs (115 atoms): 327 to 579 s each on 16 vCPUs (AMD EPYC).", "melt and quench of the film with PET-MAD, 16 runs (147 atoms): 1,223 to 2,974 s each on 4 vCPUs (AMD EPYC, Intel Xeon).", "relaxation of the sheet on the film with PET-MAD and D3, 16 runs (183 atoms): 375 to 988 s each on 4 vCPUs (AMD EPYC, Intel Xeon).", "r²SCAN+rVV10 relaxation of the stack in our DFT code, 16 runs (183 atoms): 73 to 356 s each on 16 vCPUs (AMD EPYC, Intel Xeon)."]}